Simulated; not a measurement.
{"formula": "Mn2CrO5", "space_group": "P-1", "property": "surface energy and work function", "of": {"face": "(1 -2 4)", "termination": "3 O, with Mn4Cr2O4 at 0.29 Å beneath it as cut"}, "method": {"name": "r²SCAN on a slab", "program": "dft"}, "notes": ["The cut breaks 12.5 Mn–O (1.88 to 2.12 Å) and 6.2 Cr–O (1.94 to 2.06 Å) bonds per nm², for the two new faces together.", "In r²SCAN+U (U = 1.7 eV on Mn and 1 eV on Cr) the crystal has a gap of 0.44 eV. Here it's relaxed and cut without the U, which our slabs keep only for closed shells, or for magnets with a clear gap. The slab's d or f electrons may still have settled in other orbitals than the crystal's, which isn't checked directly.", "The slab is bare and stoichiometric. A learned potential (PET-OMat) chose its cut and starting positions, from which r²SCAN relaxed it.", "The remaining notes are on the crystal's structure and ground state.", "r²SCAN can choose the wrong magnetic order, or give one to a crystal that really has none."], "caution": "Some of these results are doubtful; see the notes after them.", "structure": {"cell": {"a": 4.952, "b": 5.368, "c": 7.136, "alpha": 108.9, "beta": 91.69, "gamma": 116.31}, "sites": [["Mn", "2i", 0.3713, 0.7307, 0.2843], ["Mn", "2i", 0.378, 0.7674, 0.7896], ["Cr", "1a", 0, 0, 0], ["Cr", "1b", 0, 0, 0.5], ["O", "2i", 0.0135, 0.3746, 0.1603], ["O", "2i", 0.1977, 0.9928, 0.2495], ["O", "2i", 0.2701, 0.8583, 0.5741], ["O", "2i", 0.3477, 0.4012, 0.6573], ["O", "2i", 0.4243, 0.1702, 0.9578]], "relaxed_in": "r²SCAN", "starting_structure": "a calculated one from the Open Quantum Materials Database", "slab": {"atoms": 112, "thickness_A": 11.4, "surface_cell": {"a": 8.93, "b": 10.8, "gamma": 92.4}}}, "values": {"surface_energy_J_per_m2": null, "work_function_eV": null}, "ground_state": {"method": "r²SCAN", "program": "dft", "energy_above_hull_meV_per_atom": 34, "magnetic_order": "ferrimagnetic", "kind_of_order_is_decided_in_this_method": false}, "notes_on_the_results": {"notes": ["The slab, or the cell that it's set against, may not have kept the crystal's state of spins and orbitals. So its figures are unreliable, and none is given as a value.", "The remaining notes are on the crystal's structure and ground state.", "The crystal's relaxation began in space group C2/c with 16 atoms in the primitive cell, and didn't keep that symmetry.", "Against the structure on which the magnetic orders were first compared, the lowest one's relaxation strains the crystal by up to 1.8% and shifts atoms by up to 0.11 Å.", "Without a U, the gap in r²SCAN of a compound with moments on an open d shell can be several times too narrow."], "on_the_method": {"known_error": "None applies, since it gives no value."}}, "run_times": {"this_property": ["The learned potential PET-OMat, first guess at the structure, which DFT may not use (16 atoms): 6 s on 4 vCPUs (AMD EPYC).", "The learned potential PET-OMat, screening and relaxations of candidate slabs, 8 runs: from 7 s (at most 96 atoms) to 5.8 min (at most 96 atoms, 15 faces) on 16 vCPUs, summing to 15 min.", "r²SCAN relaxation in a fixed cell, 3 runs (spin-polarised, cell with vacuum): from 18 min to 25 min (both of those: 128 atoms, 16 k-points, 10 steps) on 16 vCPUs (Intel Xeon), summing to 65 min.", "r²SCAN single point, 6 runs (spin-polarised): from 4.2 min (16 atoms, 1,692 k-points) to 17 min (112 atoms, 42 k-points, cell with vacuum) on 16 vCPUs (Intel Xeon), summing to 57 min.", "r²SCAN single point with band energies, 3 runs (spin-polarised, cell with vacuum): from 9.8 min (112 atoms, 42 k-points, bands at 17 k-points) to 25 min (128 atoms, 36 k-points, bands at 14 k-points) on 16 vCPUs (Intel Xeon), summing to 54 min.", "Together these used 51 vCPU-hours.", "These runs were for 3 cuts of its faces together."]}}